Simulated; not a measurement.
{"material": "HfSi₂ on H-terminated diamond(001)", "family": "contacts to diamond", "design": {"semiconductor": "diamond", "face": "(001)", "contact": "HfSi2", "termination": "H"}, "name": "HfSi₂ on H-terminated diamond(001)", "semiconductor": "diamond", "semiconductor_face": "(001)", "contact": "HfSi2", "contact_structure": "C49", "contact_space_group": "Cmcm", "spin": "none, so any magnetic order is left out", "terminating_element": "H", "segregated_element": null, "method": "Periodic cells of alternating semiconductor and contact, each with two interfaces and its own orientation of the contact, which takes the strain. The learned potential PET-MAD chose each cell's endings and arrangement. Our DFT code then relaxed all but the semiconductor's middle in r²SCAN (PAW, 480 eV). A barrier joins r²SCAN's Fermi level to the bulk's HSE06 band edges through the electrostatic potential in that middle, with spin–orbit coupling in the valence edge. It and the interface energy are means of the cell's two interfaces. The interface energy is against the bulk semiconductor and the strained contact, whose strain energy is the learned potential's, at the chemical potentials given, which are in the middle of any range that is left free, and against the pure element for any added atoms. That with no reservoir has each cell at the potentials that favour it least, of those that the two crystals allow. A relaxation has settled once its forces are under 0.12 eV/Å and the next step promises under 0.03 eV, or once they are under 0.35 eV/Å and two steps have gained under 0.03 eV.", "check_against_measurements": {"summary": "This method failed its comparison with measurements on such contacts. Against published hole barriers of 38 contacts on bare or terminated diamond, it was 0.62 eV off (root mean square), and 0.31 eV too high on average. The difference between two contacts or terminations was 0.66 eV off, which ties with the 0.67 eV of predicting none. Compounds and interface energies are unchecked. That comparison came before terminated faces were made to keep their order, and a rerun of most of those cases was no better. The calculated gap is 5.30 eV, against a measured 5.47 (as quoted by Baumann and Nemanich, Journal of Applied Physics 83, 2072, 1998). So these values are this method's, and aren't known to be a real contact's.", "properties": {}}, "notes": ["with one cell, the barrier is that of the arrangement found, and another search could give a different one", "every interface is clean and at 0 K; the search lets the outer 3 to 4 Å of each crystal mix, which for a reactive metal can take up most or all of the contact, as that may be only 11 Å thick", "the search is short and can miss the lowest arrangement, and the barriers have no image lowering or band bending", "the k-mesh is shifted to leave out the zone's centre, so states at a band's very edge aren't sampled; a negative barrier means that the Fermi level lies in the band, and its size is rough", "VASP supplied the band edges' small steps from the k-mesh to the true extrema, and the spin–orbit shift", "each face has one terminating atom for each of its outer atoms, and the search favoured arrangements that keep that layer on it under the contact"], "caution": "Some of these results are doubtful; see the notes after them.", "electron_barrier_eV": 4.97, "hole_barrier_eV": 0.32, "hse06_band_gap_eV": 5.3, "interface_energy_J_per_m2": 1.75, "interface_energy_with_no_reservoir_J_per_m2": 2.02, "values_are": "means over the cells", "cells_without_a_result": 0, "barrier_standard_error_eV": 0.14, "barrier_standard_error_is": "from the 0.14 eV by which such a contact's cells usually scatter", "chemical_potentials_against_the_elements_eV": {"C": 0.0, "Hf": -0.84, "Si": -0.42}, "cells": [{"contact_face": "(010)", "contact_strains_percent": [-2.2, -2.6], "area_angstrom2": 25.4, "formula": "C76H8Hf10Si18", "electron_barrier_eV": 4.97, "hole_barrier_eV": 0.32, "interface_energy_J_per_m2": 1.75, "rough_electron_barriers_at_the_semiconductors_upper_and_lower_faces_from_the_field_in_its_middle_eV": [5.05, 4.9], "k_mesh": [6, 6, 1], "largest_force_eV_per_angstrom": 0.234, "relaxation_settled": true, "thickest_mixed_layer_angstrom": 0.0, "contact_atoms": 28, "contact_atoms_over_3.6_angstrom_from_the_semiconductors": 28, "structure_from_the_learned_potential": {"lattice_angstrom": [[5.035, 0.0, 0.0], [0.0, 5.035, 0.0], [2.454, 2.181, 40.438]], "species": ["Si", "Si", "Si", "Si", "Hf", "Hf", "Si", "Si", "H", "H", "H", "H", "C", "C", "C", "C", "C", "C", "C", "C", "C", "C", "C", "C", "C", "C", "C", "C", "C", "C", "C", "C", "C", "C", "C", "C", "C", "C", "C", "C", "C", "C", "C", "C", "C", "C", "C", "C", "C", "C", "C", "C", "C", "C", "C", "C", "C", "C", "C", "C", "C", "C", "C", "C", "C", "C", "C", "C", "C", "C", "C", "C", "C", "C", "C", "C", "C", "C", "C", "C", "C", "C", "C", "C", "C", "C", "C", "C", "H", "H", "H", "H", "Si", "Hf", "Hf", "Si", "Si", "Si", "Hf", "Hf", "Si", "Si", "Si", "Si", "Hf", "Hf", "Si", "Si", "Si", "Si", "Hf", "Hf"], "cartesian_positions_angstrom": [[1.25, 3.781, -15.972], [3.767, 1.263, -15.972], [3.767, 3.783, -15.969], [1.25, 1.264, -15.969], [5.025, 5.038, -13.866], [2.508, 2.52, -13.865], [5.024, 2.522, -13.116], [2.506, 5.04, -13.086], [1.244, 1.25, -9.833], [3.794, 3.763, -9.83], [1.243, 3.771, -9.834], [3.796, 1.238, -9.833], [4.229, 3.767, -8.828], [0.807, 1.254, -8.833], [0.811, 3.772, -8.832], [4.226, 1.254, -8.829], [1.165, 5.032, -8.021], [3.874, 2.511, -8.017], [3.877, 5.029, -8.022], [1.162, 2.511, -8.019], [2.521, 5.029, -7.209], [2.519, 2.514, -7.208], [5.035, 2.515, -7.026], [5.038, -0.004, -7.028], [2.522, 1.252, -6.282], [2.517, 3.773, -6.283], [5.033, 3.774, -6.173], [5.038, 1.254, -6.173], [1.278, 1.252, -5.339], [1.274, 3.772, -5.34], [3.757, 3.772, -5.341], [3.764, 1.253, -5.338], [1.273, 2.512, -4.448], [1.27, -0.007, -4.451], [3.764, 2.515, -4.45], [3.763, 5.029, -4.452], [2.518, 2.518, -3.561], [2.518, 0.0, -3.561], [0.0, 2.518, -3.561], [0.0, 0.0, -3.561], [2.518, 3.777, -2.67], [2.518, 1.259, -2.67], [0.0, 3.777, -2.67], [0.0, 1.259, -2.67], [3.777, 1.259, -1.78], [3.777, 3.777, -1.78], [1.259, 1.259, -1.78], [1.259, 3.777, -1.78], [3.777, 2.518, -0.89], [3.777, 5.036, -0.89], [1.259, 2.518, -0.89], [1.259, 5.036, -0.89], [0.0, 0.0, 0.0], [0.0, 2.518, 0.0], [2.518, 0.0, 0.0], [2.518, 2.518, 0.0], [0.0, 1.259, 0.89], [0.0, 3.777, 0.89], [2.518, 1.259, 0.89], [2.518, 3.777, 0.89], [1.259, 3.777, 1.78], [1.259, 1.259, 1.78], [3.777, 3.777, 1.78], [3.777, 1.259, 1.78], [1.259, 0.0, 2.67], [1.259, 2.518, 2.67], [3.777, 0.0, 2.67], [3.777, 2.518, 2.67], [2.518, 2.518, 3.561], [2.518, 0.0, 3.561], [5.036, 2.518, 3.561], [5.036, 0.0, 3.561], [2.514, 3.778, 4.404], [5.033, 3.775, 4.407], [5.031, 1.258, 4.498], [2.512, 1.259, 4.496], [1.257, 3.779, 5.255], [3.772, 3.774, 5.254], [1.256, 1.256, 5.425], [3.77, 1.256, 5.423], [3.773, 4.938, 6.243], [1.256, 2.611, 6.237], [1.256, 4.941, 6.243], [3.771, 2.609, 6.241], [-0.004, 2.963, 7.048], [5.034, 4.578, 7.054], [2.513, 2.963, 7.056], [2.514, 4.586, 7.058], [-0.001, 2.541, 8.057], [2.517, -0.004, 8.056], [5.028, 5.001, 8.062], [2.513, 2.526, 8.058], [4.956, 2.187, 10.846], [2.438, 2.188, 11.843], [4.959, 4.704, 11.844], [2.441, 4.706, 12.624], [1.041, 1.07, 13.901], [3.842, 3.304, 13.901], [3.628, 0.858, 14.928], [1.252, 3.518, 14.927], [4.96, 2.188, 17.034], [2.442, 4.705, 17.065], [4.96, 4.706, 17.04], [2.442, 2.189, 17.04], [1.18, 0.932, 19.183], [3.706, 3.441, 19.183], [3.699, 0.925, 19.975], [1.187, 3.448, 19.975], [4.961, 4.702, 21.539], [2.443, 2.185, 21.539], [2.443, 4.702, 22.335], [4.961, 2.185, 22.333]]}, "structure_relaxed_in_r2scan": {"lattice_angstrom": [[5.035, 0.0, 0.0], [0.0, 5.035, 0.0], [2.454, 2.183, 40.45]], "species": ["Si", "Si", "Si", "Si", "Hf", "Hf", "Si", "Si", "H", "H", "H", "H", "C", "C", "C", "C", "C", "C", "C", "C", "C", "C", "C", "C", "C", "C", "C", "C", "C", "C", "C", "C", "C", "C", "C", "C", "C", "C", "C", "C", "C", "C", "C", "C", "C", "C", "C", "C", "C", "C", "C", "C", "C", "C", "C", "C", "C", "C", "C", "C", "C", "C", "C", "C", "C", "C", "C", "C", "C", "C", "C", "C", "C", "C", "C", "C", "C", "C", "C", "C", "C", "C", "C", "C", "C", "C", "C", "C", "H", "H", "H", "H", "Si", "Hf", "Hf", "Si", "Si", "Si", "Hf", "Hf", "Si", "Si", "Si", "Si", "Hf", "Hf", "Si", "Si", "Si", "Si", "Hf", "Hf"], "cartesian_positions_angstrom": [[1.247, 3.779, -15.963], [3.766, 1.263, -15.963], [3.766, 3.78, -15.961], [1.248, 1.262, -15.961], [5.024, 5.039, -13.838], [2.507, 2.521, -13.838], [5.025, 2.521, -13.064], [2.507, 5.039, -13.077], [1.232, 1.26, -9.84], [3.806, 3.782, -9.849], [1.234, 3.781, -9.845], [3.803, 1.27, -9.841], [4.227, 3.779, -8.84], [0.81, 1.26, -8.832], [0.81, 3.779, -8.838], [4.227, 1.259, -8.833], [1.17, 5.034, -8.024], [3.869, 2.52, -8.027], [3.867, 5.035, -8.025], [1.169, 2.522, -8.025], [2.519, 5.036, -7.224], [2.518, 2.517, -7.222], [5.037, 2.521, -7.033], [5.035, 0.004, -7.035], [2.517, 1.258, -6.292], [2.519, 3.776, -6.294], [5.036, 3.781, -6.182], [5.036, 1.263, -6.183], [1.27, 1.261, -5.343], [1.272, 3.778, -5.344], [3.765, 3.778, -5.342], [3.764, 1.259, -5.344], [1.272, 2.52, -4.454], [1.274, 0.002, -4.452], [3.762, 2.517, -4.454], [3.763, 5.037, -4.452], [2.518, 2.518, -3.561], [2.518, 0.0, -3.561], [0.0, 2.518, -3.561], [0.0, 0.0, -3.561], [2.518, 3.777, -2.67], [2.518, 1.259, -2.67], [0.0, 3.777, -2.67], [0.0, 1.259, -2.67], [3.777, 1.259, -1.78], [3.777, 3.777, -1.78], [1.259, 1.259, -1.78], [1.259, 3.777, -1.78], [3.777, 2.518, -0.89], [3.777, 5.036, -0.89], [1.259, 2.518, -0.89], [1.259, 5.036, -0.89], [0.0, 0.0, 0.0], [0.0, 2.518, 0.0], [2.518, 0.0, 0.0], [2.518, 2.518, 0.0], [0.0, 1.259, 0.89], [0.0, 3.777, 0.89], [2.518, 1.259, 0.89], [2.518, 3.777, 0.89], [1.259, 3.777, 1.78], [1.259, 1.259, 1.78], [3.777, 3.777, 1.78], [3.777, 1.259, 1.78], [1.259, 0.0, 2.67], [1.259, 2.518, 2.67], [3.777, 0.0, 2.67], [3.777, 2.518, 2.67], [2.518, 2.518, 3.561], [2.518, 0.0, 3.561], [5.036, 2.518, 3.561], [5.036, 0.0, 3.561], [2.517, 3.776, 4.404], [5.034, 3.777, 4.404], [5.036, 1.259, 4.502], [2.519, 1.258, 4.505], [1.258, 3.778, 5.251], [3.776, 3.779, 5.252], [1.257, 1.259, 5.435], [3.779, 1.258, 5.434], [3.777, 4.946, 6.243], [1.26, 2.608, 6.242], [1.261, 4.946, 6.245], [3.776, 2.607, 6.242], [0.001, 2.968, 7.05], [5.036, 4.588, 7.052], [2.518, 2.966, 7.052], [2.52, 4.585, 7.054], [-0.002, 2.541, 8.058], [2.518, -0.029, 8.064], [5.04, 5.012, 8.061], [2.52, 2.54, 8.06], [4.962, 2.185, 10.933], [2.444, 2.187, 11.823], [4.961, 4.702, 11.82], [2.443, 4.704, 12.63], [1.043, 1.068, 13.871], [3.843, 3.305, 13.872], [3.631, 0.856, 14.891], [1.255, 3.517, 14.891], [4.961, 2.186, 17.014], [2.443, 4.704, 17.042], [4.961, 4.704, 17.016], [2.443, 2.187, 17.017], [1.179, 0.933, 19.173], [3.707, 3.44, 19.173], [3.7, 0.925, 19.969], [1.187, 3.448, 19.969], [4.961, 4.704, 21.531], [2.443, 2.186, 21.531], [2.443, 4.704, 22.344], [4.961, 2.186, 22.345]]}}], "notes_on_the_results": {"notes": ["at hole barriers under 0.59 eV the Fermi level is inside r²SCAN's own valence band, whose holes may hold the barrier up", "the search could add or remove atoms at the chemical potentials given, as if from a reservoir, and the interface energy includes what that gained; had the two crystals been their only source, with pure elements left over, the same cells would give 2.02 J/m², or less if those elements reacted in turn"]}, "run_times": ["structure search with the learned potential PET-MAD (112 atoms): 856 s on 16 vCPUs (AMD EPYC).", "r²SCAN relaxation in our DFT code (112 atoms): 185 s on 16 vCPUs (Intel Xeon).", "r²SCAN single point in our DFT code (112 atoms): 258 s on 16 vCPUs (AMD EPYC)."]}